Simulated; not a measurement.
{"formula": "Ti3Au2In", "space_group": "P4/mmm", "property": "magnetic moments under pressure", "method": {"name": "r²SCAN, from cells of slightly less and more volume with the shape and atoms relaxed, at 0 K", "program": "dft", "known_error": "In our tests of r²SCAN on three strongly magnetic metals, the net moment's fall with pressure was within 12% of the measured one in two of them, but three times too small in YFe₂, and in 29 crystals whose d ln m/d ln V was 1 or more, another meta-GGA found no magnetic order in half, and typically differed by a factor of two in the rest."}, "notes": ["The values leave out spin–orbit coupling.", "The remaining notes are on the crystal's structure and ground state.", "r²SCAN can give a metal moments that are too large, or that the real one lacks, and can choose the wrong order."], "caution": "The crystal's structure or ground state is in some doubt; see the notes after the results.", "structure": {"cell": {"a": 2.944, "c": 12.243}, "sites": [["Ti", "1a", 0, 0, 0], ["Ti", "2g", 0, 0, 0.3191], ["Au", "2h", 0.5, 0.5, 0.1611], ["In", "1d", 0.5, 0.5, 0.5]], "relaxed_in": "r²SCAN", "starting_structure": "a calculated one from the Alexandria database"}, "values": {"log_moment_slope_with_log_volume": 0.87, "hydrostatic_bulk_modulus_GPa": 127}, "ground_state": {"method": "r²SCAN", "program": "dft", "energy_above_hull_meV_per_atom": 42, "magnetic_order": "antiferromagnetic", "kind_of_order_is_decided_in_this_method": false}, "notes_on_the_results": {"notes": ["With 2% less and more volume (steps of 0.02 in ln V), and the shape and atoms relaxed, in the same magnetic order, the pressure changes by +2.67 and −2.42 GPa, which is a bulk modulus of 127 GPa. Each 1% of volume changes a by 0.36% and c by 0.27%.", "The integral of the spin density's size, which is 0.57 μB per atom, changes by −1.69% when squeezed and by +1.80% when stretched, so d ln m/d ln V is 0.87.", "The remaining notes are on the crystal's structure and ground state.", "The magnetic order is undecided, since the lowest states are too close to rank with confidence."]}, "run_times": {"this_property": ["r²SCAN relaxation in a fixed cell, 7 runs (12 atoms, 400 k-points, spin-polarised): from 15 s to 33 s (both of those: 3 steps) on 16 vCPUs, summing to 3.0 min."]}}